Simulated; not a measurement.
{"material": "Al₃Sc(111) on PdCoO₂(01−12) (delafossite structure)", "family": "metal films on ceramics with which they would react", "design": {"metal": "Al3Sc(111)", "substrate": "PdCoO2(01-12)"}, "interface": "Al₃Sc(111) on PdCoO₂(01−12) (delafossite structure)", "metal_structure": "L1₂", "model": "A clean film on a clean face, at 0 K. It is strained to a common cell with at least six of its atoms to a layer, and never to a smaller one or a multiple of that, even where the two lattices match, so it usually meets the face at many different sites. The work of adhesion is the work to part them, or twice the metal's surface energy if that is less. The contact angle follows from it by the Young–Dupré equation.", "method": "r²SCAN+rVV10 with PAW at 450 eV, in the DFT code. The learned potential PET-MAD searched for the face's reconstruction and the film's placing, and DFT relaxed the lowest that it found, with the ceramic's lower half held and the film's outer layers rigid. There is no dipole correction. Each material's crystal and surface energy, and an insulator's band edges, were calculated once beforehand, and aren't among this design's timed runs.", "check_against_measurements": {"summary": "This method failed its check. On 45 pairs that would react, changes in the work of adhesion were 1.3 J/m² from those of liquid drops, mostly read at second hand, where 0.45 was allowed and predicting none gives 0.94. Under half of the large changes had the right sign. The drops' works were divided by 0.78, for temperature. A real drop lies on the products of its reaction, while this film lies on the unreacted crystal. The angle was not scored, and the height and any barrier are unchecked.", "properties": {}}, "known_limit": "There is no Hubbard U, and no spin unless the metal is a magnet, so the oxide's metal ions at the cut face may be poorly described.", "warnings": ["The film is perfectly ordered, and none of its elements is let gather at a face. Its contact angle is only formal."], "caution": "Some of these results are doubtful; see the notes after them.", "work_of_adhesion_J_per_m2": 3.0, "work_to_part_J_per_m2": 3.05, "work_to_part_before_sides_relax_J_per_m2": 4.19, "work_to_part_by_PET_MAD_J_per_m2": 2.55, "given_back_as_sides_relax_J_per_m2": {"film": 0.18, "ceramic": 0.96}, "contact_angle_degrees": 0, "metal_surface_energy_J_per_m2": 1.5, "ceramic_surface_energy_mean_of_both_faces_J_per_m2": 1.72, "first_layer_above_highest_ceramic_atom_angstrom": 0.42, "first_layer_to_nearest_ceramic_atom": {"Al–O": {"least_angstrom": 1.8, "mean_angstrom": 2.44, "film_atoms": 12, "film_atoms_near_the_least": 5, "near_means_within_angstrom": 0.35}, "Al–Co": {"least_angstrom": 2.35, "mean_angstrom": 2.95, "film_atoms": 12, "film_atoms_near_the_least": 5, "near_means_within_angstrom": 0.35}, "Al–Pd": {"least_angstrom": 2.39, "mean_angstrom": 2.98, "film_atoms": 12, "film_atoms_near_the_least": 7, "near_means_within_angstrom": 0.35}, "Sc–O": {"least_angstrom": 1.94, "mean_angstrom": 2.11, "film_atoms": 4, "film_atoms_near_the_least": 3, "near_means_within_angstrom": 0.35}, "Sc–Co": {"least_angstrom": 2.53, "mean_angstrom": 2.78, "film_atoms": 4, "film_atoms_near_the_least": 2, "near_means_within_angstrom": 0.35}, "Sc–Pd": {"least_angstrom": 2.69, "mean_angstrom": 2.79, "film_atoms": 4, "film_atoms_near_the_least": 4, "near_means_within_angstrom": 0.35}}, "in_the_top_angstrom_of_a_cell_of_the_bare_face": "2 O, 1 Co and 1 Pd", "area_angstrom2": 120.7, "film_principal_strains": [0.0619, -0.0145], "angle_as_laid_between_film_shortest_in_plane_bond_and_face_shortest_repeat_degrees": 31.9, "k_mesh": [4, 2, 1], "crystals": ["PdCoO₂ is indexed in R-3m, with a = 2.814 Å, c = 17.721 Å, as DFT relaxed it. It started from the Materials Project's entry mp-18919, which PET-MAD relaxed first.", "Al₃Sc is indexed in Pm-3m, with a = 4.079 Å, as DFT relaxed it. It started from the Materials Project's entry mp-2121, which PET-MAD relaxed first."], "structure_relaxed_by_PET_MAD": {"cell_angstrom": [[0.0, 6.126, 0.0], [-19.696, 0.0, 0.0], [0.0, 0.0, 27.941]], "elements": ["O", "O", "O", "O", "O", "O", "O", "Co", "Co", "Co", "Co", "Co", "Co", "Co", "Pd", "Pd", "Pd", "Pd", "Pd", "Pd", "Pd", "O", "O", "O", "O", "O", "O", "O", "O", "O", "O", "O", "O", "O", "O", "Co", "Co", "Co", "Co", "Co", "Co", "Co", "Pd", "Pd", "Pd", "Pd", "Pd", "Pd", "Pd", "O", "O", "O", "O", "O", "O", "O", "O", "O", "O", "O", "O", "O", "O", "Co", "Co", "Co", "Co", "Co", "Co", "Co", "Pd", "Pd", "Pd", "Pd", "Pd", "Pd", "Pd", "O", "O", "O", "O", "O", "O", "O", "O", "O", "O", "O", "O", "O", "O", "Co", "Co", "Co", "Co", "Co", "Co", "Co", "Pd", "Pd", "Pd", "Pd", "Pd", "Pd", "Pd", "O", "O", "O", "O", "O", "O", "O", "Al", "Al", "Al", "Al", "Al", "Al", "Al", "Al", "Al", "Al", "Al", "Al", "Sc", "Sc", "Sc", "Sc", "Al", "Al", "Al", "Al", "Al", "Al", "Al", "Al", "Al", "Al", "Al", "Al", "Sc", "Sc", "Sc", "Sc", "Al", "Al", "Al", "Al", "Al", "Al", "Al", "Al", "Al", "Al", "Al", "Al", "Sc", "Sc", "Sc", "Sc", "Al", "Al", "Al", "Al", "Al", "Al", "Al", "Al", "Al", "Al", "Al", "Al", "Sc", "Sc", "Sc", "Sc"], "positions_angstrom": [[-16.882, 3.186, 5.5], [-14.069, 3.186, 5.5], [-11.255, 3.186, 5.5], [-8.441, 3.186, 5.5], [-5.628, 3.186, 5.5], [-2.814, 3.186, 5.5], [-0.0, 3.186, 5.5], [-15.476, 4.24, 6.032], [-12.662, 4.24, 6.032], [-9.848, 4.24, 6.032], [-7.035, 4.24, 6.032], [-4.221, 4.24, 6.032], [-1.407, 4.24, 6.032], [-18.289, 4.24, 6.032], [-16.883, 1.305, 6.061], [-14.069, 1.305, 6.061], [-11.256, 1.305, 6.061], [-8.442, 1.305, 6.061], [-5.628, 1.305, 6.061], [-2.814, 1.305, 6.061], [-0.001, 1.305, 6.061], [-16.882, 5.458, 6.496], [-14.069, 5.458, 6.496], [-11.255, 5.458, 6.496], [-8.441, 5.458, 6.496], [-5.628, 5.458, 6.496], [-2.814, 5.458, 6.496], [-0.0, 5.458, 6.496], [-15.475, 3.857, 7.834], [-12.662, 3.857, 7.834], [-9.848, 3.857, 7.834], [-7.034, 3.857, 7.834], [-4.221, 3.857, 7.834], [-1.407, 3.857, 7.834], [-18.289, 3.857, 7.834], [-16.882, 5.002, 8.335], [-14.069, 5.002, 8.335], [-11.255, 5.002, 8.335], [-8.441, 5.002, 8.335], [-5.628, 5.002, 8.335], [-2.814, 5.002, 8.335], [-0.0, 5.002, 8.335], [-15.476, 1.936, 8.358], [-12.662, 1.936, 8.358], [-9.848, 1.936, 8.358], [-7.035, 1.936, 8.358], [-4.221, 1.936, 8.358], [-1.407, 1.936, 8.358], [-18.289, 1.936, 8.358], [-15.475, 0.016, 8.875], [-12.662, 0.016, 8.875], [-9.848, 0.016, 8.875], [-7.034, 0.016, 8.875], [-4.221, 0.016, 8.875], [-1.407, 0.016, 8.875], [-18.289, 0.016, 8.875], [-16.881, 4.506, 10.161], [-14.07, 4.506, 10.168], [-11.258, 4.513, 10.179], [-8.446, 4.525, 10.191], [-5.626, 4.533, 10.19], [-2.805, 4.54, 10.179], [0.004, 4.525, 10.169], [-15.484, 5.653, 10.676], [-12.666, 5.647, 10.708], [-9.861, 5.659, 10.736], [-7.038, 5.671, 10.731], [-4.214, 5.677, 10.718], [-1.394, 5.682, 10.695], [-18.279, 5.655, 10.692], [-16.865, 2.571, 10.7], [-14.079, 2.573, 10.725], [-11.276, 2.571, 10.716], [-8.457, 2.587, 10.719], [-5.629, 2.6, 10.71], [-2.798, 2.61, 10.695], [0.024, 2.596, 10.694], [-16.876, 0.667, 11.234], [-14.083, 0.661, 11.253], [-11.277, 0.664, 11.29], [-8.455, 0.674, 11.277], [-5.629, 0.684, 11.248], [-2.802, 0.697, 11.228], [0.033, 0.686, 11.226], [-15.5, 5.083, 12.431], [-12.698, 5.087, 12.523], [-9.875, 5.135, 12.58], [-7.017, 5.173, 12.661], [-4.169, 5.193, 12.568], [-1.351, 5.21, 12.518], [-18.278, 5.12, 12.502], [-16.839, -0.051, 13.145], [-14.152, -0.048, 13.072], [-11.329, 0.011, 13.227], [-8.465, 0.117, 13.186], [-5.563, 0.176, 13.142], [-2.74, 0.17, 13.129], [0.048, 0.125, 13.104], [-15.501, 3.192, 13.432], [-12.746, 3.13, 13.19], [-9.908, 3.155, 13.151], [-7.057, 3.196, 13.129], [-4.169, 3.244, 13.115], [-1.319, 3.286, 13.091], [-18.224, 3.165, 13.136], [-15.623, 0.51, 14.562], [-12.841, 1.082, 13.948], [-9.944, 1.164, 13.92], [-7.022, 1.215, 13.796], [-4.136, 1.281, 13.745], [-1.313, 1.325, 13.608], [-18.151, 1.094, 13.941], [-6.831, 8.166, 15.426], [-21.74, 4.891, 15.168], [-16.808, 8.056, 15.068], [-11.632, 4.761, 15.285], [-4.43, 9.544, 15.536], [-19.075, 6.458, 15.503], [-14.062, 9.615, 15.37], [-9.27, 6.366, 15.495], [-4.367, 6.551, 15.379], [-19.278, 9.858, 15.312], [-14.012, 6.594, 15.475], [-9.142, 9.738, 15.446], [-6.771, 5.08, 15.176], [-21.576, 8.025, 15.432], [-16.557, 4.862, 15.413], [-11.485, 7.995, 15.31], [-8.398, 4.993, 17.751], [-3.554, 8.084, 17.734], [-18.278, 5.012, 17.732], [-13.352, 8.09, 17.663], [-6.002, 6.558, 17.687], [-20.763, 9.646, 17.726], [-15.838, 6.537, 17.791], [-10.886, 9.616, 17.715], [-6.012, 9.666, 17.738], [-20.746, 6.533, 17.732], [-15.798, 9.568, 17.743], [-10.914, 6.505, 17.716], [-8.472, 8.056, 17.748], [-3.515, 5.037, 17.75], [-18.287, 8.131, 17.692], [-13.372, 5.006, 17.731], [-5.193, 5.014, 20.085], [-19.965, 8.077, 20.085], [-15.041, 5.014, 20.085], [-10.117, 8.077, 20.085], [-7.655, 9.609, 20.085], [-22.427, 6.546, 20.085], [-17.503, 9.609, 20.085], [-12.579, 6.546, 20.085], [-7.655, 6.546, 20.085], [-22.427, 9.609, 20.085], [-17.503, 6.546, 20.085], [-12.579, 9.609, 20.085], [-5.193, 8.077, 20.085], [-19.965, 5.014, 20.085], [-15.041, 8.077, 20.085], [-10.117, 5.014, 20.085], [-6.835, 8.077, 22.441], [-21.607, 5.014, 22.441], [-16.683, 8.077, 22.441], [-11.759, 5.014, 22.441], [-4.373, 9.609, 22.441], [-19.145, 6.546, 22.441], [-14.221, 9.609, 22.441], [-9.297, 6.546, 22.441], [-4.373, 6.546, 22.441], [-19.145, 9.609, 22.441], [-14.221, 6.546, 22.441], [-9.297, 9.609, 22.441], [-6.835, 5.014, 22.441], [-21.607, 8.077, 22.441], [-16.683, 5.014, 22.441], [-11.759, 8.077, 22.441]]}, "structure_relaxed_by_DFT": {"cell_angstrom": [[0.0, 6.126, 0.0], [-19.696, 0.0, 0.0], [0.0, 0.0, 27.941]], "elements": ["O", "O", "O", "O", "O", "O", "O", "Co", "Co", "Co", "Co", "Co", "Co", "Co", "Pd", "Pd", "Pd", "Pd", "Pd", "Pd", "Pd", "O", "O", "O", "O", "O", "O", "O", "O", "O", "O", "O", "O", "O", "O", "Co", "Co", "Co", "Co", "Co", "Co", "Co", "Pd", "Pd", "Pd", "Pd", "Pd", "Pd", "Pd", "O", "O", "O", "O", "O", "O", "O", "O", "O", "O", "O", "O", "O", "O", "Co", "Co", "Co", "Co", "Co", "Co", "Co", "Pd", "Pd", "Pd", "Pd", "Pd", "Pd", "Pd", "O", "O", "O", "O", "O", "O", "O", "O", "O", "O", "O", "O", "O", "O", "Co", "Co", "Co", "Co", "Co", "Co", "Co", "Pd", "Pd", "Pd", "Pd", "Pd", "Pd", "Pd", "O", "O", "O", "O", "O", "O", "O", "Al", "Al", "Al", "Al", "Al", "Al", "Al", "Al", "Al", "Al", "Al", "Al", "Sc", "Sc", "Sc", "Sc", "Al", "Al", "Al", "Al", "Al", "Al", "Al", "Al", "Al", "Al", "Al", "Al", "Sc", "Sc", "Sc", "Sc", "Al", "Al", "Al", "Al", "Al", "Al", "Al", "Al", "Al", "Al", "Al", "Al", "Sc", "Sc", "Sc", "Sc", "Al", "Al", "Al", "Al", "Al", "Al", "Al", "Al", "Al", "Al", "Al", "Al", "Sc", "Sc", "Sc", "Sc"], "positions_angstrom": [[-16.882, 3.186, 5.5], [-14.069, 3.186, 5.5], [-11.255, 3.186, 5.5], [-8.441, 3.186, 5.5], [-5.628, 3.186, 5.5], [-2.814, 3.186, 5.5], [-0.0, 3.186, 5.5], [-15.476, 4.24, 6.032], [-12.662, 4.24, 6.032], [-9.848, 4.24, 6.032], [-7.035, 4.24, 6.032], [-4.221, 4.24, 6.032], [-1.407, 4.24, 6.032], [-18.289, 4.24, 6.032], [-16.883, 1.305, 6.061], [-14.069, 1.305, 6.061], [-11.256, 1.305, 6.061], [-8.442, 1.305, 6.061], [-5.628, 1.305, 6.061], [-2.814, 1.305, 6.061], [-0.001, 1.305, 6.061], [-16.882, 5.458, 6.496], [-14.069, 5.458, 6.496], [-11.255, 5.458, 6.496], [-8.441, 5.458, 6.496], [-5.628, 5.458, 6.496], [-2.814, 5.458, 6.496], [-0.0, 5.458, 6.496], [-15.475, 3.857, 7.834], [-12.662, 3.857, 7.834], [-9.848, 3.857, 7.834], [-7.034, 3.857, 7.834], [-4.221, 3.857, 7.834], [-1.407, 3.857, 7.834], [-18.289, 3.857, 7.834], [-16.882, 5.002, 8.335], [-14.069, 5.002, 8.335], [-11.255, 5.002, 8.335], [-8.441, 5.002, 8.335], [-5.628, 5.002, 8.335], [-2.814, 5.002, 8.335], [-0.0, 5.002, 8.335], [-15.476, 1.936, 8.358], [-12.662, 1.936, 8.358], [-9.848, 1.936, 8.358], [-7.035, 1.936, 8.358], [-4.221, 1.936, 8.358], [-1.407, 1.936, 8.358], [-18.289, 1.936, 8.358], [-15.475, 0.016, 8.875], [-12.662, 0.016, 8.875], [-9.848, 0.016, 8.875], [-7.034, 0.016, 8.875], [-4.221, 0.016, 8.875], [-1.407, 0.016, 8.875], [-18.289, 0.016, 8.875], [-16.875, 4.546, 10.178], [-14.073, 4.551, 10.176], [-11.267, 4.531, 10.172], [-8.444, 4.512, 10.173], [-5.627, 4.504, 10.179], [-2.811, 4.506, 10.18], [0.005, 4.527, 10.176], [-15.465, 5.696, 10.694], [-12.671, 5.696, 10.684], [-9.852, 5.663, 10.7], [-7.039, 5.652, 10.718], [-4.221, 5.644, 10.726], [-1.405, 5.659, 10.715], [-18.285, 5.682, 10.699], [-16.897, 2.623, 10.648], [-14.083, 2.626, 10.652], [-11.256, 2.602, 10.666], [-8.433, 2.573, 10.667], [-5.615, 2.562, 10.692], [-2.816, 2.563, 10.692], [-0.015, 2.59, 10.664], [-16.883, 0.711, 11.143], [-14.075, 0.727, 11.133], [-11.248, 0.69, 11.193], [-8.437, 0.666, 11.209], [-5.628, 0.654, 11.25], [-2.817, 0.656, 11.259], [-0.005, 0.686, 11.204], [-15.433, 5.351, 12.571], [-12.761, 5.283, 12.526], [-9.915, 5.147, 12.523], [-7.083, 5.114, 12.617], [-4.232, 5.098, 12.564], [-1.347, 5.128, 12.542], [-18.175, 5.252, 12.577], [-16.739, 0.451, 12.952], [-14.087, 0.411, 13.044], [-11.319, 0.177, 13.088], [-8.539, 0.111, 13.147], [-5.657, 0.055, 13.186], [-2.785, 0.012, 13.204], [0.077, 0.14, 13.13], [-15.551, 2.966, 13.054], [-12.708, 3.362, 12.986], [-9.883, 3.206, 13.031], [-7.039, 3.134, 13.057], [-4.213, 3.128, 13.13], [-1.388, 3.172, 13.095], [-18.317, 3.312, 13.011], [-16.503, 0.361, 14.861], [-12.613, 1.451, 13.408], [-9.916, 1.261, 13.669], [-7.107, 1.199, 13.732], [-4.196, 1.139, 13.886], [-1.367, 1.189, 13.782], [-18.276, 1.4, 13.522], [-7.461, 8.063, 15.352], [-22.368, 4.723, 15.212], [-17.587, 7.948, 15.146], [-12.377, 4.821, 15.11], [-5.121, 9.562, 15.386], [-19.995, 6.271, 15.456], [-14.869, 9.404, 15.327], [-9.929, 6.387, 15.254], [-4.988, 6.371, 15.43], [-19.954, 9.616, 15.324], [-14.79, 6.3, 15.37], [-9.954, 9.591, 15.444], [-7.459, 4.966, 15.051], [-22.348, 7.888, 15.247], [-17.475, 4.743, 15.131], [-12.448, 7.862, 15.325], [-9.168, 4.886, 17.641], [-4.298, 7.943, 17.648], [-19.036, 4.842, 17.649], [-14.18, 7.873, 17.623], [-6.749, 6.409, 17.622], [-21.534, 9.462, 17.646], [-16.62, 6.302, 17.753], [-11.628, 9.479, 17.64], [-6.75, 9.534, 17.655], [-21.535, 6.372, 17.664], [-16.6, 9.396, 17.599], [-11.643, 6.337, 17.646], [-9.202, 7.92, 17.635], [-4.274, 4.867, 17.701], [-19.086, 7.933, 17.612], [-14.104, 4.803, 17.645], [-5.946, 4.858, 20.006], [-20.718, 7.921, 20.006], [-15.794, 4.858, 20.006], [-10.87, 7.921, 20.006], [-8.408, 9.452, 20.006], [-23.18, 6.389, 20.006], [-18.256, 9.452, 20.006], [-13.332, 6.389, 20.006], [-8.408, 6.389, 20.006], [-23.18, 9.452, 20.006], [-18.256, 6.389, 20.006], [-13.332, 9.452, 20.006], [-5.946, 7.921, 20.006], [-20.718, 4.858, 20.006], [-15.794, 7.921, 20.006], [-10.87, 4.858, 20.006], [-7.587, 7.921, 22.362], [-22.359, 4.858, 22.362], [-17.435, 7.921, 22.362], [-12.511, 4.858, 22.362], [-5.126, 9.452, 22.362], [-19.897, 6.389, 22.362], [-14.973, 9.452, 22.362], [-10.049, 6.389, 22.362], [-5.126, 6.389, 22.362], [-19.897, 9.452, 22.362], [-14.973, 6.389, 22.362], [-10.049, 9.452, 22.362], [-7.587, 4.858, 22.362], [-22.359, 7.921, 22.362], [-17.435, 4.858, 22.362], [-12.511, 7.921, 22.362]]}, "work_of_adhesion_is_capped": "The calculated work to part is larger than the metal's own work of cohesion, so the work of adhesion is the latter. The work to part is the interface's, and a margin of under about 0.1 J/m² doesn't settle which would break first.", "notes_on_the_results": {"warnings": ["The ceramic's top, from which the height is taken, is at its highest O, and 1.31 Å above the bare face's. Of the atoms in its outer 1 Å, 5 of 14 O have risen by 0.12 to 1.32 Å, 4 of 7 Co have risen by 0.12 to 0.19 Å, 2 of 7 Pd have risen by 0.11 to 0.15 Å and 1 of 14 O has sunk by 0.14 Å. The rest have kept their heights within 0.1 Å.", "By PET-MAD's energies of known phases, these two would react, by 1.27 eV an atom. This is their contact before any new phase has grown."]}, "run_times": ["search of a film's placings with PET-MAD (176 atoms): 134 s on 16 vCPUs (Intel Xeon).", "r²SCAN+rVV10 relaxation of a slab, 7 runs (64 to 176 atoms): 37 to 4,234 s each on 16 vCPUs (AMD EPYC, Intel Xeon)."]}